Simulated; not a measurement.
{"formula": "La2(CN2)NI", "space_group": "Cmmm", "property": "Bader charges", "method": {"name": "r²SCAN, with Bader's analysis of the density", "program": "our DFT code", "known_error": "In our tests on over 100 crystals, our DFT code's and VASP's mean charges of an element differed by 0.01 e in the median, and by about 0.3 e at most, in perchlorates, where our DFT code's match a calculation with all the electrons."}, "notes": ["Sites are numbered by element in the order of the structure's list, and are given only where an element's atoms differ by 0.05 e or more.", "A Bader charge is not an oxidation state: in a salt it's usually smaller, and in an alloy it also counts how the atoms share the space.", "Our own script averages the atoms' charges, and gives any maximum of the density on a bond between two like atoms of a non-metal or metalloid to those atoms.", "The values leave out spin–orbit coupling.", "The remaining notes are on the crystal's structure and ground state.", "The gap in r²SCAN is typically 20 to 30% too narrow, by our tests."], "structure": {"cell": {"a": 9.835, "b": 13.999, "c": 4.022}, "sites": [["La", "4g", 0.2233, 0, 0], ["La", "4j", 0, 0.3662, 0.5], ["C", "4e", 0.25, 0.25, 0], ["N", "4h", 0.3494, 0, 0.5], ["N", "8p", 0.1756, 0.3209, 0], ["I", "4j", 0, 0.1293, 0.5]], "relaxed_in": "r²SCAN", "starting_structure": "a calculated one, made by putting other elements into a structure from the Materials Project or the Crystallography Open Database and relaxing it with the learned potential PET-OMat"}, "values": {"mean_charges_e": {"La": 1.95, "C": 1.74, "N": -1.65, "I": -0.69}, "charges_of_unlike_sites_e": {"La1": 1.91, "La2": 1.98, "N1": -1.69, "N2": -1.63}, "mean_basin_volumes_Å3": {"La": 20.6, "C": 6.5, "N": 17.1, "I": 39.4}}, "ground_state": {"method": "r²SCAN", "program": "our DFT code", "energy_above_hull_meV_per_atom": 0, "magnetic_order": "none"}, "run_times": {"this_property": ["Our DFT code, r²SCAN single point with Bader charges (14 atoms, 144 k-points): 35 s on 4 vCPUs (Intel Xeon)."]}}